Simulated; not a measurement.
{"formula": "MgRhSi", "space_group": "P4/nmm", "property": "orbital make-up of the electronic states", "method": {"name": "r²SCAN, with Löwdin's projections of the states", "program": "our DFT code", "known_error": "In our tests on 61 crystals, our DFT code and VASP agreed within 0.05 eV on a centre and 1 point on a share nine times in ten, but another choice of orbitals often changes a share by 10 to 60% of itself, and typically moves a centre by 0.1 eV, or by 0.3 for an early metal's d and 0.7 for a metal's p."}, "notes": ["Our DFT code projects the states on free atoms' orbitals, made orthogonal by Löwdin's method, and our own script averages over energy, so counts and shares are approximate.", "A shell's centre is the mean energy of the middle 80% of its filled states, over all its element's atoms, and its marks are the means around their 10% and 90% points. Its count includes its share of the bonds, so a formally empty shell has one too.", "Energies are from the Fermi level, and states are counted down to −12 eV, or −17 for Si 3p. A shell may have gaps between its marks, so its centre is a mean and needn't be a level. Weight in a distant band can pull a mark far out, and the centre too.", "Densities of states are of both spins, and are converged to about 5%, except beside narrow peaks and in dips. Those at the Fermi level are averaged over about 0.1 eV, so beside a steep edge they take in its tail.", "The rest of the states lies in shells that aren't named, such as most elements' outer s, or in no orbital, as between the atoms. Most metals' empty p shells aren't projected on, so their neighbours' counts and shares take in part of that weight."], "caution": "The crystal's structure or ground state is in some doubt; see the notes after the results.", "values": {"filled_shells": {"Rh 4d": {"electrons_per_atom": 8.5, "centre_eV": -3.71, "lower_mark_eV": -6.1, "upper_mark_eV": -1.9}, "Si 3p": {"electrons_per_atom": 3.3, "centre_eV": -3.86, "lower_mark_eV": -6.2, "upper_mark_eV": -1.0}}, "states_at_the_fermi_level_per_eV_per_atom": 0.41, "mean_states_per_eV_per_atom_in_ranges_from_the_fermi_level": {"−1.5 to 0 eV": 0.25, "−0.3 to 0 eV": 0.36, "0 to 0.3 eV": 0.53, "0 to 1.5 eV": 0.45}, "shares_at_the_fermi_level_percent": {"Rh 4d": 35, "Si 3p": 35, "the rest": 29}, "states_at_the_fermi_level_per_eV_per_atom_of_its_element": {"Rh 4d": 0.43, "Si 3p": 0.43}}, "structure": {"origin_choice": 2, "cell": {"a": 3.998, "c": 6.109}, "sites": [["Mg", "2c", 0.25, 0.25, 0.3298], ["Rh", "2a", 0.75, 0.25, 0], ["Si", "2c", 0.25, 0.25, 0.7782]], "relaxed_in": "r²SCAN", "starting_structure": "a calculated one from the Open Quantum Materials Database"}, "ground_state": {"method": "r²SCAN", "program": "our DFT code", "energy_above_hull_meV_per_atom": 79, "magnetic_order": "none"}, "notes_on_the_results": {"notes": ["Within 1.5 eV of the Fermi level the density of states, per eV and atom and averaged over about 0.1 eV, is highest (0.57) at +0.25 eV. Within 1.5 eV of the Fermi level it is lowest (0.17) at −0.80 eV.", "The remaining notes are on the crystal's structure and ground state.", "The crystal lies 79 meV per atom above another structure of this formula, one from OQMD in space group Pnma."]}, "run_times": {"this_property": ["Our DFT code, r²SCAN single point with density of states (6 atoms, 486 k-points, 3,179-point k-mesh for the density of states): 34 s on 4 vCPUs (Intel Xeon)."]}}